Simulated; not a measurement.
{"formula": "KAgBeCl4", "space_group": "P2_1/m", "property": "band gap", "method": {"name": "HSE06, without phonons or spin–orbit coupling, but for the values that name the coupling", "program": "dft"}, "notes": ["HSE06's band edges were sought on its k-mesh, at points where the ground state's bands lie at or near their edges, and where its own levels pointed to a narrower gap. So a place that symmetry doesn't fix is usually taken from those bands, and is only rough.", "Coordinates of k are in the reciprocal axes of the conventional cell."], "values": {"band_gap_eV": 5.11, "gap_type": "indirect", "valence_top_at": "near k = (0.33, 0.33, 0)", "conduction_bottom_at": "Γ", "least_direct_gap_eV": 5.18, "least_direct_gap_at": "Γ", "band_gap_with_spin_orbit_eV": 5.07}, "structure": {"cell": {"a": 6.2, "b": 6.68, "c": 8.131, "beta": 107.78}, "sites": [["K", "2e", 0.2282, 0.25, 0.429], ["Ag", "2e", 0.2806, 0.25, 0.9534], ["Be", "2e", 0.7089, 0.25, 0.8144], ["Cl", "2e", 0.8878, 0.25, 0.6428], ["Cl", "2e", 0.9157, 0.25, 0.0579], ["Cl", "4f", 0.502, 0.5088, 0.2286]], "relaxed_in": "r²SCAN+rVV10", "starting_structure": "a calculated one from the Alexandria database"}, "ground_state": {"method": "r²SCAN+rVV10", "program": "dft", "energy_above_hull_meV_per_atom": 12, "band_gap_eV": 4.07, "magnetic_order": "none"}, "notes_on_the_results": {"notes": ["The gap with spin–orbit coupling is HSE06's, less the 0.04 eV that the coupling takes from the gap in r²SCAN on this structure."], "on_the_method": {"known_error": "In our tests on ten ionic halides to which it gave 4 to 6 eV, HSE06 was 1.1 to 2.6 eV narrower than the measured band gap."}}, "run_times": {"this_property": ["HSE06 single point with band energies (14 atoms, 3×3×3 k-mesh, bands at 9 k-points): 21 s on 16 vCPUs (Intel Xeon).", "r²SCAN single point, 2 runs (14 atoms): 10 s (30 k-points) and 23 s (120 k-points) on 4 vCPUs (Intel Xeon).", "r²SCAN single point with band energies (14 atoms, 30 k-points, bands at 76 k-points): 17 s on 16 vCPUs (Intel Xeon).", "r²SCAN single point with band energies, 2 runs (14 atoms, 30 k-points): 14 s (bands at 9 k-points) and 15 s (bands at 28 k-points) on 4 vCPUs (Intel Xeon).", "r²SCAN+SOC single point with band energies (14 atoms, 30 k-points, with a search for the band edges over many further k-points): 20 s on 16 vCPUs (Intel Xeon).", "Together these used 20 vCPU-minutes.", "Of these, the runs added for a study of the band edges with spin–orbit coupling (methods run: r²SCAN, r²SCAN+SOC) used 14 vCPU-minutes.", "A calculation may also rest on runs that weren't added for it."]}}